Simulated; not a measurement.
{"formula": "CaFeSi2O6", "space_group": "C2/c", "property": "the electronic and static permittivities, Born charges and optical vibrations at Γ", "method": {"name": "the dielectric response, starting from the crystal as relaxed in PBE", "program": "our DFT code", "as_run": ["Our DFT code calculated the response to a field and the vibrations at Γ by perturbation theory in PBE, for the relaxed crystal, in its magnetic order. The k-mesh may be coarse for the vibrations. It wasn't refined further, since a small error in their forces would change the static permittivity by under 4%."], "in_general": "Perturbation theory gives the electronic permittivity and, except in most magnets, the Born charges. Where it can't take the ground state's functional, another stands in. Harmonic vibrations give the ions' part. Against measurements, r²SCAN's electronic permittivity was typically 5% off (HSE06's 2%), at worst 31% high or 66% low, and the top frequency 3%. Across 120 crystals, r²SCAN's static permittivity was typically 4% off below 20, and 21% above. Our DFT code gives the electrons' response and force constants. A repeat uses VASP. Our own scripts take slopes where runs give only forces or Berry phases, impose symmetry and sum rules, find the modes, and apply Gonze and Lee's formulas.", "caveats": ["In our tests r²SCAN's ε∞ was 7% above measurement in GaAs, but 29% in Cu₂O, whose band edge has d states."]}, "caution": "Some of these results are doubtful; see the notes after them.", "structure": {"cell": {"a": 10.036, "b": 8.988, "c": 5.251, "beta": 104.16}, "sites": [["Ca", "4e", 0, 0.1987, 0.25], ["Fe", "4e", 0, 0.5823, 0.25], ["Si", "8f", 0.2107, 0.0955, 0.7656], ["O", "8f", 0.1227, 0.4056, 0.1559], ["O", "8f", 0.1337, 0.2498, 0.6729], ["O", "8f", 0.1495, 0.0209, 0.0081]], "relaxed_in": "PBE", "starting_structure": "a measured one from the Crystallography Open Database"}, "values": {"electronic_permittivity": null, "static_permittivity": null, "refractive_index": null, "birefringence": null, "lowest_optical_vibration_at_Γ_in_cm⁻¹": null, "highest_vibration_at_Γ_without_the_longitudinal_shift_in_cm⁻¹": null, "highest_vibration_at_Γ_with_the_longitudinal_shift_in_cm⁻¹": null}, "notes_on_the_results": {"notes": ["Our DFT code calculated the response to a field and the vibrations at Γ by perturbation theory in PBE, for the relaxed crystal, in its magnetic order. The k-mesh may be coarse for the vibrations. It wasn't refined further, since a small error in their forces would change the static permittivity by under 4%.", "This tool's values are printed only as calculated, and are too unsure to count as results. In PBE the least direct gap is only 0.28 eV, which is under the limit that we set for relying on the response to a field.", "Electronic permittivity ε∞, with the ions held: 3.90 along b, and from 3.59 to 51.23 in the plane of a and c, with a mean of 19.57. Well below the gap and above the vibrations, the mean gives a refractive index of 4.424, and the birefringence is 5.263. In PBE, whose gaps are usually too narrow, the least direct gap is only 0.28 eV, so the index and the figures that follow from it may be too large. In our tests r²SCAN's ε∞ was 7% above measurement in GaAs, but 29% in Cu₂O, whose band edge has d states.", "Born charges in e, as means over directions: Ca +3.50 (principal values +2.39, +2.59 and +5.52), Fe +1.49 (principal values −0.77, +2.40 and +2.85), Si +3.24 (principal values +1.96, +3.44 and +4.32), O1 −1.50 (principal values −3.70, −1.98 and +1.19), O2 −2.30 (principal values −4.17, −1.41 and −1.33), O3 −1.93 (principal values −3.13, −1.65 and −1.03).", "Static permittivity, with the ions free and the cell held: 10.1 along b, and from 10.3 to 77.4 in the plane of a and c, with a mean of 32.6. Of the 13.0 that the ions add to the mean, 4.17 comes from the vibration at 210 cm⁻¹ (kinetic energy 43% Fe, 34% Ca and 22% O) and 2.35 from that at 321 cm⁻¹ (77% O and 12% Fe). The lowest vibration that adds 0.1 or more is at 120 cm⁻¹ (47% Ca, 28% O and 22% Fe), and adds 0.67. The polar vibrations' mean frequency, weighted by what each adds and taken over inverse squares, is 232 cm⁻¹.", "Optical vibrations at Γ, without the longitudinal shift, run from 97 to 985 cm⁻¹, and number 57. The lowest one's kinetic energy is 46% Ca, 31% Fe and 14% O, and the highest one's 56% O and 44% Si. With the field that a long polar wave brings, the highest frequency in any direction is 1073 cm⁻¹."], "on_the_method": {"caveats": ["This tool's values are printed only as calculated, and are too unsure to count as results.", "In PBE, whose gaps are usually too narrow, the least direct gap is only 0.28 eV, so the index and the figures that follow from it may be too large."]}}, "run_times": {"this_calculation": ["Our DFT code, PBE DFPT Γ-point phonons, permittivity and Born charges with their ground state (40 atoms, 84 k-points, spin-polarised): 2.3 h on 32 vCPUs (AMD EPYC)."]}}